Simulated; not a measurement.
{"formula": "Sr2(HF)2(HF2)2(PF6)F", "space_group": "P4_122", "property": "Bader charges", "method": {"name": "r²SCAN, with Bader's analysis of the density", "program": "our DFT code", "known_error": "In our tests on over 100 crystals, our DFT code's and VASP's mean charges of an element differed by 0.01 e in the median, and by about 0.3 e at most, in perchlorates, where our DFT code's match a calculation with all the electrons."}, "notes": ["A Bader charge is not an oxidation state: in a salt it's usually smaller, and in an alloy it also counts how the atoms share the space.", "Our own script averages the atoms' charges, and gives any maximum of the density on a bond between two like atoms of a non-metal or metalloid to those atoms.", "The remaining notes are on the crystal's structure and ground state.", "The gap of a halide in r²SCAN is typically 25 to 35% too narrow, by our tests."], "values": {"mean_charges_e": {"Sr": 1.77, "P": 4.01, "H": 0.75, "F": -0.81}, "mean_basin_volumes_Å3": {"Sr": 16.1, "P": 2.1, "H": 0.9, "F": 15.4}}, "structure": {"cell": {"a": 7.371, "c": 17.915}, "sites": [["Sr", "8d", 0.2574, 0.2613, 0.041], ["P", "4a", 0, 0.7711, 0], ["H", "8d", 0.1115, 0.3613, 0.8734], ["H", "8d", 0.3848, 0.4662, 0.1933], ["F", "4b", 0.5, 0.487, 0], ["F", "8d", 0.0508, 0.2276, 0.5878], ["F", "8d", 0.0635, 0.2894, 0.9274], ["F", "8d", 0.0722, 0.1508, 0.2645], ["F", "8d", 0.1508, 0.3826, 0.4849], ["F", "8d", 0.1602, 0.4313, 0.8223], ["F", "8d", 0.2937, 0.4435, 0.1543]], "relaxed_in": "r²SCAN", "starting_structure": "a measured one from the Crystallography Open Database"}, "ground_state": {"method": "r²SCAN", "program": "our DFT code", "energy_above_hull_meV_per_atom": 0, "magnetic_order": "none"}, "notes_on_the_results": {"notes": ["The basins leave out 2% of the cell, where the density is under 0.001 electrons per bohr³."]}, "run_times": {"this_property": ["Our DFT code, r²SCAN single point with Bader charges (80 atoms, 75 k-points): 58 s on 16 vCPUs (AMD EPYC)."]}}